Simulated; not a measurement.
{"formula": "CaMgAu4", "space_group": "P6/mmm", "property": "Mössbauer parameters", "of": {"nucleus": "197Au"}, "method": {"name": "r²SCAN", "program": "dft", "known_error": "Those of linear gold(I) were 11 to 38% too small, and those of square-planar gold(III) up to 1.9 mm/s off, most of all where the measured one is near zero."}, "notes": ["Spin–orbit coupling is left out, which can move the gradients at and beside Au. In our tests it moved some heavy elements' by next to nothing, and Bi's in Bi₂Se₃ by over half.", "The line was fitted to shifts from −1.47 to +2.45 mm/s, so one outside that range may be further off."], "values": {"sites": {"Au": {"isomer_shift_mm_per_s": null, "quadrupole_splitting_mm_per_s": 2.18, "Vzz_1e21_V_per_m2": 20.6, "asymmetry": 0, "Vzz_axis": "along c (towards a neighbouring Au)"}}}, "structure": {"cell": {"a": 4.646, "c": 6.659}, "sites": [["Ca", "1a", 0, 0, 0], ["Mg", "1b", 0, 0, 0.5], ["Au", "4h", "1/3", "2/3", 0.2762]], "relaxed_in": "r²SCAN", "starting_structure": "a calculated one from the Alexandria database"}, "ground_state": {"method": "r²SCAN", "program": "dft", "energy_above_hull_meV_per_atom": 82, "magnetic_order": "none"}, "notes_on_the_results": {"notes": ["The parameters are for atoms at rest. Velocities are for the γ ray of 77.3 keV. The splitting has the sign of eQVzz, for the ground level's tabulated quadrupole moment Q of +547 mb (Stone, IAEA, INDC(NDS)-0833, 2021).", "At Au the isomer shift comes out as +3.66 mm/s.", "By Löwdin's projections in the DFT code, Au's d orbitals hold 9.78 electrons, and dxy + dx²−y² − (dxz + dyz)/2 − dz² is −0.04, with z along the axis of Vzz. These counts move charge from anions to cations, so they compare only between sites with like neighbours, and to about 0.03 electron. A positive imbalance makes Vzz more positive, but uneven p orbitals, which aren't counted, often outweigh it.", "The isomer shift is against a source in Pt, from the density at the nucleus by a straight line that is fitted to the measured shifts of 12 sites. It misses those by nearly a fifth of their range, so the shift isn't given as a value."]}, "run_times": {"this_property": ["r²SCAN single point with electric field gradients (6 atoms, 3,900 k-points): 82 s on 4 vCPUs (Intel Xeon).", "r²SCAN single point with electric field gradients on a coarser k-mesh as a check (6 atoms, 1,960 k-points): 24 s on 4 vCPUs (Intel Xeon).", "r²SCAN single point (6 atoms, 968 k-points): 42 s on 4 vCPUs (Intel Xeon).", "Together these used 9.9 vCPU-minutes."]}}